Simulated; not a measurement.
{"formula": "AgGaP2Se6", "space_group": "P-31c", "property": "point defect", "of": {"defect": "P vacancy"}, "method": {"name": "r²SCAN+rVV10 supercell at one k-point, searched from several starting structures in PBEsol, corrected for its size, and set against HSE06's band edges", "program": "VASP 6.6.1, with our DFT code for the band edges and the permittivity, and pydefect 0.10.1 for the correction"}, "notes": ["Charges from +3 to −1 were calculated, in a supercell of 60 atoms whose images lie 11.0 Å apart. There, at one mean-value k-point, away from Γ, VASP relaxed 20 defect structures with PBEsol, and then, with r²SCAN+rVV10, the best at each charge that the defect held. A relaxation stops, often at its first step in the second functional, once it is predicted to gain under 4 meV more in the first or 8 meV in the second, and that gain is counted. One that runs out of steps may have up to 50 meV left. The size correction (after Kumagai and Oba) uses a static permittivity of 6.4 to 18.6 by axis.", "The remaining notes are on the crystal's structure and ground state.", "A real form can lie above another if it is made at high pressure or temperature. DFT can also misrank two forms, as r²SCAN puts rutile above anatase, and hcp Co above bcc.", "r²SCAN+rVV10 puts Cu's and Ag's filled d levels too high, so such a compound's gap is typically 0.6 to 1.1 eV too narrow, and can close."], "caution": "Some of these results are doubtful; see the notes after them.", "structure": {"cell": {"a": 6.372, "c": 13.404}, "sites": [["Ag", "2c", "1/3", "2/3", 0.25], ["Ga", "2a", 0, 0, 0.25], ["P", "4f", "1/3", "2/3", 0.6665], ["Se", "12i", 0.0171, 0.32, 0.6222]], "relaxed_in": "r²SCAN+rVV10", "starting_structure": "a measured one from the Crystallography Open Database"}, "values": {"host_band_gap_eV": 1.36, "stable_charges": null, "transition_levels": [{"charges": "+1/0", "above_valence_band_eV": null, "below_conduction_band_eV": null}, {"charges": "0/-1", "above_valence_band_eV": null, "below_conduction_band_eV": null}], "formation_energy_with_fermi_level_at_valence_band_top_eV": {"+1": 0.59, "0": null, "-1": 2.76}, "formation_energy_with_fermi_level_in_mid_gap_eV": null, "growth_for_these_energies": {"favours_the_defect": "most", "chemical_potentials_from_elements_at_0_K_eV": {"P": -0.34}, "in_equilibrium_with": ["elemental Se", "solid Ag₂PSe₃ from the Materials Project", "solid GaPSe₄ (structure by analogy)"]}, "opposite_growth": {"chemical_potentials_from_elements_at_0_K_eV": {"P": 0.0}, "in_equilibrium_with": ["elemental P"], "adds_to_formation_energy_eV": 0.34}, "unpaired_electrons": {"+1": 0, "0": 1, "-1": 0}}, "ground_state": {"method": "r²SCAN+rVV10", "program": "our DFT code", "energy_above_hull_meV_per_atom": 6, "magnetic_order": "none"}, "notes_on_the_results": {"notes": ["Aligned by the mean electrostatic potential, HSE06's valence-band top lies 0.36 eV below r²SCAN+rVV10's, and its conduction-band bottom 0.22 eV above r²SCAN+rVV10's, whose gap is 0.78 eV with the supercell's settings. Unless it is said below, a deep level stays put while those edges move, so its depth changes by that edge's shift.", "The charges' crossing (+1/−1) lies 1.09 eV above the valence-band top.", "At a charge of +1, one Se atom nearby moves 2.0 Å, into the empty site, and then has 1 P at 2.37 Å and 2 Se at 2.40 to 2.42 Å. At a charge of −1, one Se atom nearby moves 2.2 Å, into the empty site, and then has 1 P at 2.22 Å and 2 Se at 2.65 to 2.69 Å. At a charge of 0 the defect has the localised electron. It is shared by two Se that were already bonded, and hold 30% and 23% of its orbital. Their bond lengthens from 2.42 to 2.65 Å. The first Se's bond to Ga, of 2.54 Å, shortens by 0.08 Å, and its bond to Ag, of 2.79 Å, shortens by 0.11 Å.", "The following capture's numbers are only for information, and aren't settled, since the energy of one of its two charges isn't. At a charge of 0 the defect can capture a hole from the valence-band top, which frees 0.95 eV. The atoms then move, by 7.5 amu^½ Å in mass-weighted distance, and give 0.47 eV to phonons, so the emission peaks at 0.48 eV. Of that relaxation, 0.06 eV is the correction for the cell's size, mostly for the ions' polarisation beyond it. The motion and its forces are only those within the cell. By the forces that set off that motion, the phonons' mean energy is 14 meV, and so the Huang–Rhys factor is 34. That makes the band 0.19 eV wide at half its height in the cold, and 0.37 eV at 300 K. The two states' parabolas cross 0.12 eV up, which is the classical barrier to capture without light. Any error in HSE06's gap passes into these energies.", "Not every starting structure settled in the search for a distortion that traps an electron at a charge of +1, so a lower state at a charge of 0 may have been missed.", "At a charge of 0 the electron is loosely trapped. In our tests such ones came out up to 1.1 eV deeper than in HSE06, so that charge's energy and levels aren't settled. That charge may be the lowest in mid-gap, so the energy there isn't settled.", "These numbers aren't settled, and are only for information. The charges that came out stable are +1, 0 and −1. With the Fermi level at the valence-band top, the formation energy came out at 3.45 eV at a charge of +3 and 1.54 eV at 0. A localised carrier's energy is from an orbital of the distorted cell without it, and moves with its band edge from r²SCAN to HSE06. Counted from the valence-band top, the runs put the level (+1/0) at 0.95 eV and the level (0/−1) at 1.22 eV. In mid-gap the formation energy came out at 1.27 eV.", "At a charge of +1 and −1 it has in effect become Se on P's site beside a vacancy of Se. No barrier to that change was calculated, so a plain vacancy may persist, with other levels. Only the nearest neighbours are listed, so longer bonds may be left out.", "The remaining notes are on the crystal's structure and ground state.", "The crystal lies 6 meV per atom above another structure of this formula, a measured one (COD 1509346) in space group Pbca."], "on_the_method": {"known_error": "This sort of defect wasn't checked systematically, but donors' levels deeper than 0.1 eV were 0.4 eV from measured ones on average, and anion vacancies' 0.6 eV; formation energies were 0.5 eV off for Schottky and Frenkel pairs, nearly all in halides, and a like calculation of neutral oxygen vacancies was 0.8 eV off."}}, "run_times": {"this_property": ["Our DFT code, r²SCAN single point, 2 runs (20 atoms): 14 s (32 k-points) and 25 s (108 k-points) on 4 vCPUs (AMD EPYC).", "Our DFT code, r²SCAN single point with band energies, 3 runs (20 atoms, 75 k-points): from 13 s (bands at 33 k-points) to 18 s (bands at 54 k-points) on 16 vCPUs (AMD EPYC), summing to 44 s.", "Our DFT code, HSE06 single point with band energies (20 atoms, 48 k-points, bands at 2 k-points): 2.4 min on 32 vCPUs (AMD EPYC).", "Our DFT code, r²SCAN single point with band energies (20 atoms, 48 k-points, bands at 4 k-points): 22 s on 4 vCPUs (AMD EPYC).", "Our DFT code, r²SCAN DFPT Γ-point phonons, permittivity and Born charges with their ground state (20 atoms, 75 k-points, 147-point k-mesh for the density and further k-points of its own for the field's response): 2.8 min on 16 vCPUs (AMD EPYC).", "pydefect, finite-size charge corrections, 34 runs: 2 to 6 s each on 4 vCPUs, summing to 93 s.", "Its runs, timed or not, include those on the perfect crystal, and any on an element, but not those behind its hull of competing phases."]}}